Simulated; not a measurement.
{"formula": "Rb3Y2SbTe6", "space_group": "C2/m", "property": "electric field gradients and quadrupole couplings", "method": {"name": "r²SCAN+rVV10", "program": "dft", "known_error": "In our tests on 74 crystals, 83 quadrupole couplings of various elements lay typically 10% from the measured ones, and within 25% four times in five, though small ones can be far off."}, "notes": ["The gradients are for atoms at rest. Vzz is the tensor's principal value of largest size. A coupling is the size of eQVzz/h, for the isotope's tabulated quadrupole moment Q (Stone, IAEA, INDC(NDS)-0833, 2021). A site's number counts its element's sites in the structure's order.", "Spin–orbit coupling is left out, which can move the gradients at and beside Sb and Te. In our tests it moved some heavy elements' by next to nothing, and Bi's in Bi₂Se₃ by over half.", "The remaining notes are on the crystal's structure and ground state.", "The gap in r²SCAN+rVV10 is typically 20 to 30% too narrow, by our tests.", "With spin–orbit coupling a gap in r²SCAN+rVV10 is usually too narrow, so it needn't be nearer the real one than the gap without."], "values": {"sites": {"Rb1": {"Vzz_1e21_V_per_m2": -3.58, "asymmetry": 0.16, "isotope": "87Rb", "quadrupole_coupling_size_MHz": 11.6, "highest_NQR_line_MHz": 5.81}, "Rb2": {"Vzz_1e21_V_per_m2": -3.5, "asymmetry": 0.06, "isotope": "87Rb", "quadrupole_coupling_size_MHz": 11.3, "highest_NQR_line_MHz": 5.66}, "Y": {"Vzz_1e21_V_per_m2": 1.0, "asymmetry": 0.01}, "Sb": {"Vzz_1e21_V_per_m2": -3.13, "asymmetry": 0.01, "Vzz_axis": "at 57° to its shortest bond (to Te)", "isotope": "121Sb", "quadrupole_coupling_size_MHz": 41.1, "highest_NQR_line_MHz": 12.3}, "Te1": {"Vzz_1e21_V_per_m2": 22.2, "asymmetry": 0.07}, "Te2": {"Vzz_1e21_V_per_m2": 22.2, "asymmetry": 0.07}}}, "structure": {"cell": {"a": 7.797, "b": 13.504, "c": 8.804, "beta": 107.17}, "sites": [["Rb", "2a", 0, 0, 0], ["Rb", "4g", 0, 0.3331, 0], ["Y", "4h", 0, 0.1666, 0.5], ["Sb", "2d", 0, 0.5, 0.5], ["Te", "4i", 0.235, 0, 0.7005], ["Te", "8j", 0.2327, 0.3341, 0.7003]], "relaxed_in": "r²SCAN+rVV10", "starting_structure": "a calculated one from the Alexandria database"}, "ground_state": {"method": "r²SCAN+rVV10", "program": "dft", "energy_above_hull_meV_per_atom": 2, "magnetic_order": "none"}, "notes_on_the_results": {"notes": ["By Löwdin's projections, Sb's p orbital along the axis of Vzz holds 0.88 electrons, and the two across it 0.84 each on average. These counts move charge from anions to cations, so they compare only between sites with like neighbours, and to about 0.03 electron. In our tests an imbalance of under 0.2 electron followed the gradient poorly."]}, "run_times": {"this_property": ["r²SCAN+rVV10 single point with electric field gradients (12 atoms, 100 k-points): 9 s on 16 vCPUs (AMD EPYC).", "r²SCAN+rVV10 single point (12 atoms, 100 k-points): 12 s on 16 vCPUs (AMD EPYC).", "Together these used 5.6 vCPU-minutes."]}}